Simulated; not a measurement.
{"formula": "Y4Rh4Ge3", "space_group": "C2/c", "property": "electric field gradients and quadrupole couplings", "method": {"name": "r²SCAN", "program": "dft", "known_error": "In our tests on 74 crystals, 83 quadrupole couplings of various elements lay typically 10% from the measured ones, and within 25% four times in five, though small ones can be far off."}, "notes": ["The gradients are for atoms at rest. Vzz is the tensor's principal value of largest size. A coupling is the size of eQVzz/h, for the isotope's tabulated quadrupole moment Q (Stone, IAEA, INDC(NDS)-0833, 2021). A site's number counts its element's sites in the structure's order."], "caution": "Some of these results are doubtful; see the notes after them.", "values": {"sites": {"Y1": {"Vzz_1e21_V_per_m2": -5.49, "asymmetry": 0.72}, "Y2": {"Vzz_1e21_V_per_m2": 5.26, "asymmetry": 0.73}, "Rh1": {"Vzz_1e21_V_per_m2": 13.7, "asymmetry": 0.26}, "Rh2": {"Vzz_1e21_V_per_m2": 5.34, "asymmetry": 0.46}, "Ge1": {"Vzz_1e21_V_per_m2": -5.13, "asymmetry": 0.93, "Vzz_axis": "at 24° to its shortest bond (to Rh)", "isotope": "73Ge", "quadrupole_coupling_size_MHz": 24.3, "highest_NQR_line_MHz": 3.75}, "Ge2": {"Vzz_1e21_V_per_m2": 3.77, "asymmetry": 0.49, "Vzz_axis": "at 81° to its shortest bond (to Rh)", "isotope": "73Ge", "quadrupole_coupling_size_MHz": 17.9, "highest_NQR_line_MHz": 2.92}}}, "structure": {"cell": {"a": 20.975, "b": 5.498, "c": 7.802, "beta": 109.61}, "sites": [["Y", "8f", 0.0671, 0.1489, 0.1665], ["Y", "8f", 0.1715, 0.3834, 0.8982], ["Rh", "8f", 0.0622, 0.3629, 0.516], ["Rh", "8f", 0.2216, 0.1537, 0.3092], ["Ge", "4e", 0, 0.6512, 0.25], ["Ge", "8f", 0.1699, 0.121, 0.5532]], "relaxed_in": "r²SCAN", "starting_structure": "a guess, made by putting other elements into another crystal's structure, and relaxing or resizing it with learned potentials"}, "ground_state": {"method": "r²SCAN", "program": "dft", "energy_above_hull_meV_per_atom": 0, "magnetic_order": "none"}, "notes_on_the_results": {"notes": ["By Löwdin's projections, Ge1's p orbital along the axis of Vzz holds 1.07 electrons, and the two across it 1.04 each on average; Ge2's p orbital along the axis of Vzz holds 1.03 electrons, and the two across it 1.05 each on average. These counts move charge from anions to cations, so they compare only between sites with like neighbours, and to about 0.03 electron. In our tests an imbalance of under 0.2 electron followed the gradient poorly.", "At Y1, Y2, Rh1 and Rh2, a coarser mesh of k-points may change the gradient by up to a quarter, or by 0.04 × 10²¹ V/m² where it is small.", "Where the asymmetry is near 1, Vzz's sign and axis say little."]}, "run_times": {"this_property": ["r²SCAN single point with electric field gradients, 2 runs (22 atoms): 25 s (243 k-points) and 70 s (480 k-points) on 16 vCPUs (Intel Xeon).", "r²SCAN single point (22 atoms, 243 k-points): 54 s on 16 vCPUs (Intel Xeon).", "Together these used 40 vCPU-minutes."]}}